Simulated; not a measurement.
{"formula": "NiRuP", "space_group": "F-43m", "property": "Bader charges", "method": {"name": "r²SCAN, with Bader's analysis of the density", "program": "our DFT code", "known_error": "In our tests on over 100 crystals, our DFT code's and VASP's mean charges of an element differed by 0.01 e in the median, and by about 0.3 e at most, in perchlorates, where our DFT code's match a calculation with all the electrons."}, "notes": ["A Bader charge is not an oxidation state: in a salt it's usually smaller, and in an alloy it also counts how the atoms share the space.", "Our own script averages the atoms' charges, and gives any maximum of the density on a bond between two like atoms of a non-metal or metalloid to those atoms.", "Electrons between the atoms, as in an electride, count as an atom's unless the density has a maximum there."], "values": {"mean_charges_e": {"Ni": 0.19, "Ru": 0.02, "P": -0.21}, "mean_basin_volumes_Å3": {"Ni": 10.7, "Ru": 15.1, "P": 12.3}}, "structure": {"cell": {"a": 5.346}, "sites": [["Ni", "4a", 0, 0, 0], ["Ru", "4b", 0.5, 0.5, 0.5], ["P", "4c", 0.25, 0.25, 0.25]], "relaxed_in": "r²SCAN", "starting_structure": "a calculated one from the Alexandria database"}, "ground_state": {"method": "r²SCAN", "program": "our DFT code", "energy_above_hull_meV_per_atom": 0, "magnetic_order": "none"}, "run_times": {"this_property": ["Our DFT code, r²SCAN single point with Bader charges (3 atoms, 5,488 k-points): 14 s on 4 vCPUs (AMD EPYC)."]}}